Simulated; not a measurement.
{"formula": "ZnF2", "space_group": "P4_2/mnm", "property": "Seebeck coefficient against doping and temperature", "of": {"carriers": "electrons"}, "method": {"name": "Boltzmann equation at a constant relaxation time, on HSE06's bands with spin–orbit coupling, as our own script fitted them to its levels and r²SCAN's", "program": "The DFT code and BoltzTraP2 26.3.1"}, "notes": ["BoltzTraP2 interpolated the bands from 524 k-points that symmetry leaves distinct, and misses further points near the edges by about 1 meV.", "Each mass is that of one parabolic band with as many electrons and the same conductivity or Seebeck coefficient.", "The values without an axis are for grains of all orientations side by side.", "While one sign of carrier conducts, the coefficient depends on how the relaxation time changes with energy, and not on its length. The second set of values has scattering in proportion to the density of states, which in doped crystals missed measurements by more, nearly always falling short, and sometimes had the wrong sign.", "The highest power factor is sought among the dopings of 10¹⁷ to 10²¹ per cm³ that give the coefficient the carriers' own sign, and leave the Fermi level within 0.5 eV of the gap.", "Doping only moves the Fermi level in the static crystal's bands, which is crude at 10²¹ per cm³. Phonon drag and polarons are left out, and whether the crystal can be so doped or so heated isn't calculated.", "The remaining notes are on the crystal's structure and ground state.", "The gap of a halide in r²SCAN is typically 25 to 35% too narrow, by our tests."], "caution": "Some of these results are doubtful; see the notes after them.", "structure": {"cell": {"a": 4.703, "c": 3.127}, "sites": [["Zn", "2a", 0, 0, 0], ["F", "4f", 0.3032, 0.3032, 0]], "relaxed_in": "r²SCAN", "starting_structure": "a measured one from the Crystallography Open Database"}, "values": {"net_doping_per_cm3": [1e+18, 1e+19, 1e+20, 1e+21], "seebeck_coefficient_microvolt_per_K": {"300 K": [-392, -203, -63, null], "600 K": [-482, -287, -115, null], "900 K": [-535, -338, -156, null]}, "seebeck_coefficient_with_scattering_by_density_of_states_microvolt_per_K": {"300 K": [-344, -162, -42, null], "600 K": [-435, -242, -82, null], "900 K": [-488, -292, -117, null]}, "seebeck_coefficient_by_axis_microvolt_per_K": {"a": {"300 K": [-392, -203, -63, null], "600 K": [-482, -287, -115, null], "900 K": [-535, -338, -156, null]}, "c": {"300 K": [-393, -203, -63, null], "600 K": [-482, -287, -115, null], "900 K": [-535, -338, -156, null]}}, "conductivity_over_relaxation_time_1e18_per_ohm_m_s": {"300 K": [0.061, 0.61, 6.0, null], "600 K": [0.06, 0.6, 5.9, null], "900 K": [0.06, 0.6, 5.9, null]}, "conductivity_over_relaxation_time_by_axis_1e18_per_ohm_m_s": {"a": {"300 K": [0.06, 0.59, 5.8, null], "600 K": [0.059, 0.59, 5.8, null], "900 K": [0.058, 0.58, 5.7, null]}, "c": {"300 K": [0.065, 0.65, 6.3, null], "600 K": [0.064, 0.64, 6.3, null], "900 K": [0.063, 0.63, 6.2, null]}}, "fermi_level_above_the_conduction_band_bottom_eV": {"300 K": [-0.05, 0.02, 0.17, null], "600 K": [-0.16, -0.03, 0.15, null], "900 K": [-0.29, -0.1, 0.13, null]}, "conductivity_mass_in_electron_masses": {"300 K": [0.46, 0.46, 0.47, null], "600 K": [0.47, 0.47, 0.48, null], "900 K": [0.47, 0.47, 0.48, null]}, "seebeck_mass_in_electron_masses": {"300 K": [0.46, 0.46, 0.46, null], "600 K": [0.46, 0.46, 0.46, null], "900 K": [0.46, 0.46, 0.46, null]}, "highest_power_factor_over_relaxation_time_1e10_W_per_m_K2_s": {"300 K": 2.8, "600 K": 7.9, "900 K": 14}, "doping_at_that_power_factor_per_cm3": {"300 K": 3e+19, "600 K": 8e+19, "900 K": 1e+20}, "seebeck_coefficient_at_that_power_factor_microvolt_per_K": {"300 K": -131, "600 K": -132, "900 K": -132}, "gap_of_these_bands_eV": 6.15}, "ground_state": {"method": "r²SCAN", "program": "dft", "energy_above_hull_meV_per_atom": 0, "magnetic_order": "none"}, "notes_on_the_results": {"notes": ["The bands are r²SCAN's, corrected by a fit to HSE06's own levels at 64 k-points. Near the edges the fit misses a point that is left out of it by about 2 meV, on average.", "The bands have a gap of 6.15 eV, against a gap of 4.27 eV in r²SCAN with spin–orbit coupling.", "Within 0.3 eV of their bottom, the conduction bands have minima at Γ (one valley).", "A null Seebeck coefficient at one doping is where the Fermi level would lie over 0.5 eV beyond the gap, which wasn't calculated."], "on_the_method": {"known_error": "In our only tests with gaps over 1 eV in r²SCAN, on three oxides and TiCoSb, whose gaps reach 2.2 eV, it fell short of all 14 measured coefficients, typically by a third."}}, "run_times": {"this_property": ["r²SCAN+SOC single point with band energies, 4 runs (6 atoms, 128 k-points): from 10 s (bands at 16 k-points) to 15 s (bands at 69 k-points) on 4 vCPUs (AMD EPYC), summing to 50 s.", "r²SCAN+SOC single point with band energies, 2 runs (6 atoms, 128 k-points): 12 s (bands at 184 k-points) and 14 s (bands at 211 k-points) on 16 vCPUs (AMD EPYC).", "Gaussian-process model of a hybrid's correction to the bands, 3 runs: 2 s each on 4 vCPUs, summing to 6 s.", "HSE06+SOC single point with band energies, 2 runs (6 atoms, 64 k-points, light settings): 30 s (bands at 28 k-points) and 39 s (bands at 20 k-points) on 16 vCPUs (AMD EPYC).", "BoltzTraP2, band interpolation and Boltzmann transport (6 atoms, 5 bands, 524 irreducible k-points): 7 s on 4 vCPUs (Intel Xeon).", "BoltzTraP2, band interpolation and search for valleys (6 atoms, 5 bands, 524 irreducible k-points): 4 s on 4 vCPUs (Intel Xeon).", "Together these used 30 vCPU-minutes."]}}